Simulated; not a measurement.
{"formula": "RbLaS2", "space_group": "R-3m", "property": "Seebeck coefficient against doping and temperature", "of": {"carriers": "electrons"}, "method": {"name": "Boltzmann equation at a constant relaxation time, on r²SCAN's bands with spin–orbit coupling and without rVV10", "program": "The DFT code and BoltzTraP2 26.3.1", "known_error": "In our only tests with gaps over 1 eV in r²SCAN, on three oxides and TiCoSb, whose gaps reach 2.2 eV, it fell short of all 14 measured coefficients, typically by a third."}, "notes": ["BoltzTraP2 interpolated the bands from 182 k-points that symmetry leaves distinct, and misses further points near the edges by about 1 meV.", "Each mass is that of one parabolic band with as many electrons and the same conductivity or Seebeck coefficient.", "The values without an axis are for grains of all orientations side by side.", "While one sign of carrier conducts, the coefficient depends on how the relaxation time changes with energy, and not on its length. The second set of values has scattering in proportion to the density of states, which in doped crystals missed measurements by more, nearly always falling short, and sometimes had the wrong sign.", "The highest power factor is sought among the dopings of 10¹⁷ to 10²¹ per cm³ that give the coefficient the carriers' own sign, and leave the Fermi level within 0.5 eV of the gap.", "Doping only moves the Fermi level in the static crystal's bands, which is crude at 10²¹ per cm³. Phonon drag and polarons are left out, and whether the crystal can be so doped or so heated isn't calculated.", "The remaining notes are on the crystal's structure and ground state.", "The gap in r²SCAN+rVV10 is typically 20 to 30% too narrow, by our tests."], "values": {"net_doping_per_cm3": [1e+18, 1e+19, 1e+20, 1e+21], "seebeck_coefficient_microvolt_per_K": {"300 K": [-554, -357, -172, -49], "600 K": [-645, -447, -253, -93], "900 K": [-698, -500, -304, -127]}, "seebeck_coefficient_with_scattering_by_density_of_states_microvolt_per_K": {"300 K": [-502, -306, -130, -24], "600 K": [-592, -395, -203, -52], "900 K": [-642, -444, -249, -77]}, "seebeck_coefficient_by_axis_microvolt_per_K": {"a": {"300 K": [-554, -357, -172, -49], "600 K": [-646, -448, -254, -95], "900 K": [-700, -502, -306, -131]}, "c": {"300 K": [-553, -356, -171, -48], "600 K": [-643, -446, -252, -89], "900 K": [-693, -495, -299, -118]}}, "conductivity_over_relaxation_time_1e18_per_ohm_m_s": {"300 K": [0.041, 0.41, 4.0, 36], "600 K": [0.039, 0.39, 3.8, 34], "900 K": [0.036, 0.36, 3.6, 32]}, "conductivity_over_relaxation_time_by_axis_1e18_per_ohm_m_s": {"a": {"300 K": [0.041, 0.41, 4.1, 36], "600 K": [0.039, 0.39, 3.9, 35], "900 K": [0.037, 0.37, 3.6, 33]}, "c": {"300 K": [0.04, 0.4, 3.9, 34], "600 K": [0.038, 0.38, 3.7, 33], "900 K": [0.035, 0.35, 3.4, 30]}}, "fermi_level_above_the_conduction_band_bottom_eV": {"300 K": [-0.1, -0.04, 0.03, 0.21], "600 K": [-0.26, -0.14, -0.01, 0.2], "900 K": [-0.44, -0.26, -0.08, 0.17]}, "conductivity_mass_in_electron_masses": {"300 K": [0.69, 0.69, 0.7, 0.79], "600 K": [0.73, 0.73, 0.74, 0.82], "900 K": [0.78, 0.78, 0.79, 0.88]}, "seebeck_mass_in_electron_masses": {"300 K": [1.6, 1.6, 1.6, 1.6], "600 K": [1.6, 1.6, 1.6, 1.7], "900 K": [1.6, 1.6, 1.6, 1.6]}, "highest_power_factor_over_relaxation_time_1e10_W_per_m_K2_s": {"300 K": 12, "600 K": 33, "900 K": 53}, "doping_at_that_power_factor_per_cm3": {"300 K": 2e+20, "600 K": 4e+20, "900 K": 7e+20}, "seebeck_coefficient_at_that_power_factor_microvolt_per_K": {"300 K": -137, "600 K": -141, "900 K": -153}, "gap_of_these_bands_eV": 2.93}, "structure": {"cell": {"a": 4.296, "c": 22.793}, "sites": [["Rb", "3a", 0, 0, 0], ["La", "3b", 0, 0, 0.5], ["S", "6c", 0, 0, 0.2337]], "relaxed_in": "r²SCAN+rVV10", "starting_structure": "a measured one from the Crystallography Open Database"}, "ground_state": {"method": "r²SCAN+rVV10", "program": "dft", "energy_above_hull_meV_per_atom": 0, "magnetic_order": "none"}, "notes_on_the_results": {"notes": ["The bands have a gap of 2.93 eV, against a gap of 2.97 eV without spin–orbit coupling. r²SCAN puts empty f bands too low and filled ones too high, so these results would be unreliable if the narrow f bands of La lay near a band edge, which this calculation doesn't tell.", "Within 0.3 eV of their bottom, the conduction bands have minima at the zone-boundary point k = (0, 0.5, 1) (3 valleys). Here k is in the reciprocal axes of the conventional cell. Valleys with a barrier of under 15 meV between them count as one."]}, "run_times": {"this_property": ["r²SCAN single point, 2 runs (4 atoms): 6 s (81 k-points) and 9 s (392 k-points) on 4 vCPUs (Intel Xeon).", "r²SCAN single point with band energies, 2 runs (4 atoms, 81 k-points): 7 s (bands at 8 k-points) and 9 s (bands at 68 k-points) on 4 vCPUs (Intel Xeon).", "r²SCAN+SOC single point with band energies, 2 runs (4 atoms, 81 k-points): 13 s (bands at 28 k-points) and 19 s (bands at 48 k-points) on 4 vCPUs (Intel Xeon).", "r²SCAN+SOC single point with band energies (4 atoms, 81 k-points, bands at 146 k-points): 14 s on 16 vCPUs (Intel Xeon).", "BoltzTraP2, band interpolation and Boltzmann transport (4 atoms, 8 bands, 182 irreducible k-points): 8 s on 4 vCPUs (AMD EPYC).", "BoltzTraP2, band interpolation and search for valleys (4 atoms, 8 bands, 182 irreducible k-points): 4 s on 4 vCPUs (AMD EPYC).", "Together these used 8.7 vCPU-minutes."]}}